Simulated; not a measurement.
{"formula": "ZnAs2", "space_group": "P2_1/c", "property": "point defect", "of": {"defect": "interstitial H"}, "method": {"name": "HSE06 supercell at one k-point, with the atoms held where r²SCAN left them after a search in PBEsol, and corrected for its size", "program": "VASP 6.6.1, with our DFT code for the band gap and the permittivities, and pydefect 0.10.1 for the correction", "known_error": "Hydrogen's levels were 0.09 eV from measured ones on average in eight semiconductors."}, "notes": ["Charges from +1 to −1 were calculated, in a supercell of 48 atoms whose images lie 10.9 Å apart. There, at one mean-value k-point, away from Γ, VASP relaxed 13 defect structures with PBEsol, and then, with r²SCAN, the best at each charge that the defect held. A relaxation stops, often at its first step in the second functional, once it is predicted to gain under 4 meV more in the first or 8 meV in the second, and that gain is counted. One that runs out of steps may have up to 50 meV left. The size correction (after Kumagai and Oba) uses a static permittivity of 11.2 to 12.5 by axis, from our DFT code's perturbation theory with r²SCAN. That functional gives this crystal a direct gap of only 0.52 eV, so the permittivity is a rough one, from a coarse k-mesh that avoids the points of high symmetry.", "Only its likeliest places were calculated, so a lower one may have been missed. Only the nearest neighbours are listed, so longer bonds may be left out."], "values": {"host_band_gap_eV": 0.91, "stable_charges": [1, -1], "transition_levels": [{"charges": "+1/-1", "above_valence_band_eV": 0.67, "below_conduction_band_eV": 0.24}]}, "structure": {"cell": {"a": 9.274, "b": 7.69, "c": 8.015, "beta": 102.48}, "sites": [["Zn", "4e", 0.0817, 0.2493, 0.3946], ["Zn", "4e", 0.3888, 0.6002, 0.2232], ["As", "4e", 0.067, 0.7442, 0.8924], ["As", "4e", 0.2377, 0.5127, 0.4329], ["As", "4e", 0.2434, 0.5082, 0.9364], ["As", "4e", 0.3852, 0.5759, 0.7194]], "relaxed_in": "r²SCAN", "starting_structure": "a measured one from the Crystallography Open Database"}, "ground_state": {"method": "r²SCAN", "program": "our DFT code", "energy_above_hull_meV_per_atom": 0, "magnetic_order": "none"}, "notes_on_the_results": {"notes": ["VASP then ran HSE06 on two of the defect's structures and on the perfect cell, with the atoms held. Those are the states that were stable in r²SCAN or might become so, and the hybrid hasn't tested any other charge. The valence-band top is the perfect cell's highest level, moved by r²SCAN's step from its k-point to the true top, and the gap of 0.9 eV is HSE06's by our DFT code.", "As the Fermi level rises through the gap, the defect's charge goes from +1 to −1. (+1/−1) lies 0.67 eV above the valence-band top and 0.24 eV below the conduction-band bottom. It takes more than one electron at once (negative U), and there the charge 0 lies 0.22 eV higher by a hydrogen-like estimate.", "Counting from the valence-band top, the study from r²SCAN's energies, in the same gap, has (+1/−1) at 0.54 eV.", "At a charge of +1, it has 1 As at 1.55 Å. At a charge of −1, it has 1 As at 1.54 Å.", "The remaining notes are on the crystal's structure and ground state.", "At its size, the gap in r²SCAN is typically 20 to 40% too narrow, by our tests, and can be under half the real one."]}, "run_times": {"this_property": ["Our DFT code, r²SCAN single point (24 atoms, 3×3×3 k-mesh): 22 s on 4 vCPUs (AMD EPYC).", "Our DFT code, HSE06 single point with band energies (24 atoms, 30 k-points, bands at 2 k-points): 3.9 min on 32 vCPUs (AMD EPYC).", "Our DFT code, r²SCAN single point with band energies (24 atoms, 36 k-points, bands at 4 k-points): 10 s on 16 vCPUs (AMD EPYC).", "Our DFT code, r²SCAN DFPT permittivity and Born charges with their ground state (24 atoms, 18 k-points): 9.9 min on 16 vCPUs (AMD EPYC).", "Our DFT code, r²SCAN DFPT Γ-point phonons with their ground state (24 atoms, 18 k-points): 60 min on 16 vCPUs (AMD EPYC).", "pydefect, finite-size charge corrections, 15 runs: 2 to 3 s each on 4 vCPUs (AMD EPYC), summing to 31 s.", "Its runs, timed or not, include those on the perfect crystal, and the semilocal search for the defect's structures."]}}